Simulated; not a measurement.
{"formula": "RhIrGe2", "space_group": "P2_1/m", "property": "orbital make-up of the electronic states", "method": {"name": "r²SCAN, with Löwdin's projections of the states", "program": "our DFT code", "known_error": "In our tests on 61 crystals, our DFT code and VASP agreed within 0.05 eV on a centre and 1 point on a share nine times in ten, but another choice of orbitals often changes a share by 10 to 60% of itself, and typically moves a centre by 0.1 eV, or by 0.3 for an early metal's d and 0.7 for a metal's p."}, "notes": ["Our DFT code projects the states on free atoms' orbitals, made orthogonal by Löwdin's method, and our own script averages over energy, so counts and shares are approximate.", "A shell's centre is the mean energy of the middle 80% of its filled states, over all its element's atoms, and its marks are the means around their 10% and 90% points. Its count includes its share of the bonds, so a formally empty shell has one too.", "Energies are from the Fermi level, and states are counted down to −12 eV, or −17 for Ge 4s and Ge 4p. A shell may have gaps between its marks, so its centre is a mean and needn't be a level. Weight in a distant band can pull a mark far out, and the centre too.", "Densities of states are of both spins, and are converged to about 5%, except beside narrow peaks and in dips. Those at the Fermi level are averaged over about 0.1 eV, so beside a steep edge they take in its tail.", "The rest of the states lies in shells that aren't named, such as most elements' outer s, or in no orbital, as between the atoms. Most metals' empty p shells aren't projected on, so their neighbours' counts and shares take in part of that weight.", "These states are calculated without spin–orbit coupling, which would split Ir 5d."], "values": {"filled_shells": {"Rh 4d": {"electrons_per_atom": 8.4, "centre_eV": -2.66, "lower_mark_eV": -5.2, "upper_mark_eV": -0.8}, "Ir 5d": {"electrons_per_atom": 8.1, "centre_eV": -2.96, "lower_mark_eV": -5.8, "upper_mark_eV": -0.8}, "Ge 4s": {"electrons_per_atom": 1.4, "centre_eV": -9.16, "lower_mark_eV": -11.2, "upper_mark_eV": -4.2}, "Ge 4p": {"electrons_per_atom": 2.6, "centre_eV": -3.98, "lower_mark_eV": -7.4, "upper_mark_eV": -1.1}}, "states_at_the_fermi_level_per_eV_per_atom": 0.48, "mean_states_per_eV_per_atom_in_ranges_from_the_fermi_level": {"−1.5 to 0 eV": 0.82, "−0.3 to 0 eV": 0.55, "0 to 0.3 eV": 0.38, "0 to 1.5 eV": 0.26}, "shares_at_the_fermi_level_percent": {"Ge 4p": 32, "Ir 5d": 29, "Rh 4d": 28, "Ge 4s": 6, "the rest": 5}, "states_at_the_fermi_level_per_eV_per_atom_of_its_element": {"Rh 4d": 0.54, "Ir 5d": 0.55, "Ge 4s": 0.056, "Ge 4p": 0.3}}, "structure": {"cell": {"a": 5.612, "b": 3.472, "c": 6.322, "beta": 90.07}, "sites": [["Rh", "2e", 0.004, 0.25, 0.2928], ["Ir", "2e", 0.504, 0.25, 0.2066], ["Ge", "2e", 0.1949, 0.25, 0.9256], ["Ge", "2e", 0.6916, 0.25, 0.5723]], "relaxed_in": "r²SCAN", "starting_structure": "a calculated one from the Open Quantum Materials Database"}, "ground_state": {"method": "r²SCAN", "program": "our DFT code", "energy_above_hull_meV_per_atom": 0, "magnetic_order": "none"}, "notes_on_the_results": {"notes": ["Within 1.5 eV of the Fermi level the density of states, per eV and atom and averaged over about 0.1 eV, is highest (1.15) at −1.05 eV. Within 1.5 eV of the Fermi level it is lowest (0.14) at +0.85 eV."]}, "run_times": {"this_property": ["Our DFT code, r²SCAN single point with density of states (8 atoms, 420 k-points, 2,508-point k-mesh for the density of states): 31 s on 16 vCPUs (AMD EPYC)."]}}